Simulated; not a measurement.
{"material": "CuSe₂ on ZnS(001)", "family": "metallic compounds on III–V and II–VI semiconductors", "design": {"semiconductor": "ZnS", "face": "(001)", "contact": "CuSe2"}, "method": "Our DFT code. The contact is strained by up to 7% to fit the semiconductor's face, in up to eight orientations. For each, the learned potential PET-MAD searches where the two crystals end and how their outer atoms lie. Cells are ranked by its interface energy plus its energy for straining 1 nm of the contact. The lowest four, of those within 0.4 J/m² of the lowest, are relaxed in r²SCAN with PAW at 480 eV. Each alternates semiconductor and contact, with no vacuum and two interfaces, which are searched separately. Unless the face is polar, its barrier is the mean of the two. The electrostatic potential in the semiconductor's middle places the bulk's HSE06 band edges against r²SCAN's Fermi level, and the result is the mean over the cells. A cell's k-mesh is shifted to leave out the zone's centre and its other high-symmetry points, so that r²SCAN's narrow gap holds the Fermi level back less. VASP supplied the edges' small steps from the k-mesh to the true extrema, and the valence edge's rise by spin–orbit coupling.", "check_against_measurements": {"summary": "This method failed its comparison with measurements on such contacts. Against 47 published barriers of cleanly laid contacts on III–V crystals, nearly all pure metals and two on an antimony-covered face, it was 0.30 eV off (root mean square), and 0.19 eV too low on average. The difference between two contacts on one crystal was 0.22 eV off, which is worse than the 0.17 eV of predicting none, though the difference between two semiconductors under one metal did beat that. These compounds, the ordered alloys and interface energies are unchecked. So these values are this method's, and aren't known to be a real contact's.", "properties": {}}, "no_result": "2 of its 3 searches gave no sound cell, as atoms overlapped or sank too deep into the semiconductor, no metal was left, or their runs were lost.", "run_times": ["structure search with the learned potential PET-MAD, 5 runs (115 to 258 atoms): 490 to 1,963 s each on 16 vCPUs (AMD EPYC)."]}